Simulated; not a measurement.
{"formula": "LaYPd4Sn2", "space_group": "R-3m", "property": "electric field gradients and quadrupole couplings", "method": {"name": "r²SCAN", "program": "our DFT code", "known_error": "In our tests on 74 crystals, 83 quadrupole couplings of various elements lay typically 10% from the measured ones, and within 25% four times in five, though small ones can be far off."}, "notes": ["The gradients are for atoms at rest. Vzz is the tensor's principal value of largest size. A coupling is the size of eQVzz/h, for the isotope's tabulated quadrupole moment Q (Stone, IAEA, INDC(NDS)-0833, 2021). A site's number counts its element's sites in the structure's order.", "Spin–orbit coupling is left out, which can move the gradients at and beside Sn. In our tests it moved some heavy elements' by next to nothing, and Bi's in Bi₂Se₃ by over half."], "caution": "Some of these results are doubtful; see the notes after them.", "structure": {"cell": {"a": 4.654, "c": 26.85}, "sites": [["La", "3a", 0, 0, 0], ["Y", "3b", 0, 0, 0.5], ["Pd", "6c", 0, 0, 0.1156], ["Pd", "6c", 0, 0, 0.3957], ["Sn", "6c", 0, 0, 0.2444]], "relaxed_in": "r²SCAN", "starting_structure": "a guess, made by putting other elements into another crystal's structure, and relaxing or resizing it with learned potentials"}, "values": {"sites": {"La": {"Vzz_1e21_V_per_m2": -8.79, "asymmetry": 0.0, "Vzz_axis": "along c (towards a neighbouring Pd)", "isotope": "139La", "quadrupole_coupling_size_MHz": 43.8, "highest_NQR_line_MHz": 9.39}, "Y": {"Vzz_1e21_V_per_m2": -3.67, "asymmetry": 0.0}, "Pd1": {"Vzz_1e21_V_per_m2": 5.13, "asymmetry": 0.0, "isotope": "105Pd", "quadrupole_coupling_size_MHz": 81.9, "highest_NQR_line_MHz": 24.6}, "Pd2": {"Vzz_1e21_V_per_m2": 11.1, "asymmetry": 0.0, "isotope": "105Pd", "quadrupole_coupling_size_MHz": 177, "highest_NQR_line_MHz": 53.1}, "Sn": {"Vzz_1e21_V_per_m2": 12.6, "asymmetry": 0.0}}}, "ground_state": {"method": "r²SCAN", "program": "our DFT code", "energy_above_hull_meV_per_atom": 43, "magnetic_order": "none"}, "notes_on_the_results": {"notes": ["The gradient at Pd1 and Pd2 is what is left of large parts that cancel. In our repeats of gradients over 0.3 × 10²¹ V/m² that passed our other checks, our DFT code's and VASP's sizes differed by over a quarter at 3 of 36 sites of Pd and 12 of 55 of Pt.", "At Y, Pd1, Pd2 and Sn, a coarser mesh of k-points may change the gradient by up to a quarter, or by 0.04 × 10²¹ V/m² where it is small."]}, "run_times": {"this_property": ["Our DFT code, r²SCAN single point with electric field gradients, 2 runs (8 atoms): 10 s (1,323 k-points) and 12 s (2,700 k-points) on 16 vCPUs (AMD EPYC)."]}}